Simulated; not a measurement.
{"formula": "Si", "space_group": "Fd-3m", "property": "point defect", "of": {"defect": "Er on Si's site"}, "method": {"name": "HSE06 supercell at one k-point, with the atoms relaxed from where r²SCAN left them after a search in PBEsol, and corrected for its size, with r²SCAN's changes of energy in a larger supercell of 256 atoms, with the 4f electrons of Er held in the core, as many as Er³⁺ has", "program": "VASP 6.6.1, with our DFT code for the band gap and the permittivities, our DFT code for the step to the valence-band top, and pydefect 0.10.1 for the correction", "known_error": "This sort of defect wasn't checked systematically, but donors' levels deeper than 0.1 eV were 0.3 eV from measured ones on average, and anion vacancies' 0.5 eV; any level at which the 4f shell of Er gains or loses an electron is missing, and so is any charge that needs one; those tests had no larger supercell and no relaxation in the hybrid. This method failed a later check on impurities of many sorts, though it would have passed without the cases in Ge. It missed 11 of 52 measured levels, and we allowed at most a fifth. With each missed one put at a band edge, it was off by 17% of the gap on average, and a guess of mid-gap by 24%. That leaves out 54 more, which it hadn't settled or hadn't been run for. Of the 33 in hosts other than Ge it missed 2, and was off by 9%, against that guess's 24%. Any check of this hybrid's levels against measurement, here or in the notes, used r²SCAN's step from the supercell's highest filled level to the valence-band top. None was repeated with the hybrid's own step, which is used here. That step is calculated in our DFT code, and is taken to be the same in VASP. None of our checks against measurement used the larger supercell that is used here, or its k-point."}, "notes": ["Charges from +1 to −1 were calculated, in a supercell of 54 atoms whose images lie 11.5 Å apart. There, at one mean-value k-point, away from Γ, VASP relaxed ten defect structures with PBEsol, and then, with r²SCAN, the best at each charge that the defect held. A relaxation stops, often at its first step in the second functional, once it is predicted to gain under 4 meV more in the first or 8 meV in the second, and that gain is counted. One that runs out of steps may have up to 50 meV left. The size correction (after Kumagai and Oba) uses a static permittivity of 11.7.", "The 4f electrons of Er are held in the core, so any band edge, level or trapping that they would bring is left out."], "caution": "Some of these results are doubtful; see the notes after them.", "structure": {"origin_choice": 2, "cell": {"a": 5.444}, "sites": [["Si", "8a", 0.125, 0.125, 0.125]], "relaxed_in": "r²SCAN", "starting_structure": "a measured one from the Crystallography Open Database"}, "values": {"host_band_gap_eV": 1.15, "stable_charges": [1, 0, -1], "transition_levels": [{"charges": "+1/0", "above_valence_band_eV": 0.33, "below_conduction_band_eV": 0.81}, {"charges": "0/-1", "above_valence_band_eV": 0.52, "below_conduction_band_eV": 0.62}]}, "measured": ["Measured on Si (Fd-3m): defect level below the conduction band 170 meV (for Er, donor, Er-related defect, thermal activation energy of photocurrent, junction photocurrent spectroscopy)."], "ground_state": {"method": "r²SCAN", "program": "our DFT code", "energy_above_hull_meV_per_atom": 0, "magnetic_order": "none"}, "notes_on_the_results": {"notes": ["VASP then relaxed the perfect cell and three of the defect's structures in HSE06, on the same lattice. The perfect cell's atoms hardly moved. The valence-band top is the perfect cell's highest level, moved by HSE06's own step from its k-point to the true top, and the gap of 1.1 eV is HSE06's by our DFT code. The step from the perfect cell's highest filled level to the valence-band top is 0.23 eV, by two HSE06 runs in our DFT code on r²SCAN's structures: the perfect supercell at its one k-point, and the crystal's own cell on a k-mesh. Having only one k-point shifts that level, usually downwards through the exact exchange, and counting the step from it cancels that error.", "With r²SCAN, VASP also relaxed the states that come within 1 eV of being stable in a larger supercell, of 256 atoms whose images lie 18.9 Å apart, and corrected them likewise. That changed their energies by +0.87 eV at +1, +0.52 eV at 0 and +0.28 eV at −1. That cell is body-centred cubic, and its one k-point, the zone's corner P, at (¼, ¼, ¼), keeps the whole symmetry of a tetrahedral site. The first cell's k-point doesn't, and so it splits degenerate levels, and can lower a defect's energy and distort it falsely. So a distortion that is described here may be partly or wholly false. HSE06 wasn't run in that cell, and its energies at those charges are given the same changes. A still larger cell might move a level by up to as much again, either way.", "The structure changes from the first supercell to the larger, by about 0.4 Å at a charge of 0. So that change of energy includes a change of form, which the hybrid may not share, and the levels beside such a charge are less sure.", "As the Fermi level rises through the gap, the defect's charge goes from +1 to 0, then −1. (+1/0) lies 0.33 eV above the valence-band top and 0.81 eV below the conduction-band bottom. (0/−1) lies 0.52 eV above the valence-band top and 0.62 eV below the conduction-band bottom.", "At a charge of −1, it has 7 Si at 2.71 to 3.31 Å, where Si had 4 Si at 2.36 Å, and lies 1.0 Å off the site, and one Si atom has moved 1.4 Å away from the defect's site. At a charge of 0, with one unpaired electron and 57% of the atoms' spin on two Si and one Er, it has 6 Si at 2.68 to 3.18 Å, where Si had 4 Si at 2.36 Å, and lies 1.0 Å off the site, and one Si atom has moved 1.2 Å away from the defect's site. At a charge of +1, it has 4 Si at 2.67 to 2.83 Å, where Si had 4 Si at 2.36 Å, and lies 1.0 Å off the site, and 2 Si atoms have moved 0.7 Å away from the defect's site.", "The defect's own relaxation in HSE06 gained 0.01 eV at +1, 0.01 eV at 0 and 0.01 eV at −1.", "No figures are given for its capture of an electron at a charge of 0, since the atoms' relaxation between the two charges was calculated only in the first supercell, whose k-point can distort them falsely.", "At a charge of +1 and 0 the larger supercell changed the energy by far more than is usual, which may come from the first cell's k-point or from a change of structure, so the energies and levels there are less sure. Only the nearest neighbours are listed, so longer bonds may be left out.", "The charge 0 is stable by only 0.10 eV, which is within this method's error, so it may not be stable at all.", "The remaining notes are on the crystal's structure and ground state.", "At its size, the gap in r²SCAN is typically 20 to 40% too narrow, by our tests, and can be under half the real one."]}, "run_times": {"this_property": ["Our DFT code, r²SCAN single point (2 atoms, 6×6×6 k-mesh): 5 s on 4 vCPUs (Intel Xeon).", "Our DFT code, HSE06 single point with band energies (2 atoms, 7×7×7 k-mesh, bands at 3 k-points): 4 s on 16 vCPUs (Intel Xeon).", "Our DFT code, r²SCAN single point with band energies (2 atoms, 432 k-points, bands at 4 k-points): 5 s on 4 vCPUs (Intel Xeon).", "Our DFT code, r²SCAN DFPT Γ-point phonons, permittivity and Born charges with their ground state (2 atoms, 7×7×7 k-mesh, 12×12×12 k-mesh for the density and further k-points of its own for the field's response): 14 s on 4 vCPUs (Intel Xeon).", "pydefect, finite-size charge corrections, 15 runs: 2 to 3 s each on 4 vCPUs (AMD EPYC), summing to 41 s.", "Our DFT code, HSE06 single point of the perfect supercell for the step to the valence-band top (54 atoms, 1 k-point): 16 s on 16 vCPUs (Intel Xeon).", "Our DFT code, HSE06 single point with band edges for the step to the valence-band top (2 atoms, 576 k-points): 12 s on 16 vCPUs (Intel Xeon).", "Its runs, timed or not, include those on the perfect crystal, and the semilocal search for the defect's structures."]}}